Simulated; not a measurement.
{"formula": "PdVTe2", "space_group": "Pmna", "property": "band gap", "method": {"name": "HSE06, without phonons or spin–orbit coupling", "program": "dft", "known_error": "In our tests HSE06 left no gap in two magnets that are measured to have one of about 1 eV or more."}, "notes": ["The calculation keeps the crystal's symmetry, so it could miss a gap that needs orbitals or charges to order, or atoms to pair.", "The remaining notes are on the crystal's structure and ground state.", "A non-collinear magnetic order, of which none was calculated, may be lower.", "r²SCAN+rVV10 can give a metal moments that are too large, or that the real one lacks, and can choose the wrong order."], "caution": "The crystal's structure or ground state is in some doubt; see the notes after the results.", "values": {"band_gap_eV": 0.0}, "structure": {"cell": {"a": 8.427, "b": 7.178, "c": 6.237}, "sites": [["Pd", "4h", 0, 0.1343, 0.1555], ["V", "4e", 0.2872, 0, 0], ["Te", "4g", 0.25, 0.3303, 0.25], ["Te", "4h", 0, 0.2189, 0.7304]], "relaxed_in": "r²SCAN+rVV10", "starting_structure": "a calculated one, made by putting other elements into a structure from the Materials Project or the Crystallography Open Database and relaxing it with the learned potential PET-OMat"}, "ground_state": {"method": "r²SCAN+rVV10", "program": "dft", "energy_above_hull_meV_per_atom": 142, "band_gap_eV": 0.0, "band_gap_with_spin_orbit_eV": 0.0, "magnetic_order": "antiferromagnetic"}, "notes_on_the_results": {"notes": ["The remaining notes are on the crystal's structure and ground state.", "Against the structure on which the magnetic orders were first compared, the lowest one's relaxation strains the crystal by up to 1.3% and shifts atoms by up to 0.08 Å."]}, "run_times": {"this_property": ["HSE06 single point with band energies, 2 runs (16 atoms, 54 k-points, bands at 12 k-points, spin-polarised): 1.8 to 2.2 min each on 32 vCPUs (AMD EPYC).", "PBEsol+U single point, 2 runs (16 atoms, 8 k-points, spin-polarised): 16 s each on 4 vCPUs (Intel Xeon).", "PBEsol+U search for the lowest filling of the orbitals (16 atoms, 8 k-points, spin-polarised, light settings): 39 s on 4 vCPUs (AMD EPYC 9R45).", "Together these used 2.2 vCPU-hours."]}}